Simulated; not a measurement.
{"formula": "Mg4TiN4", "space_group": "P-1", "property": "Seebeck coefficient against doping and temperature", "of": {"carriers": "electrons"}, "method": {"name": "Boltzmann equation at a constant relaxation time, on r²SCAN's bands with spin–orbit coupling", "program": "The DFT code and BoltzTraP2 26.3.1"}, "notes": ["BoltzTraP2 interpolated the bands from 356 k-points that symmetry leaves distinct, and misses further points near the edges by about 1 meV.", "Each mass is that of one parabolic band with as many electrons and the same conductivity or Seebeck coefficient.", "The values without an axis are for grains of all orientations side by side. In so low a symmetry the axes are the conductivity's principal ones, which are found anew at each doping and temperature.", "While one sign of carrier conducts, the coefficient depends on how the relaxation time changes with energy, and not on its length. The second set of values has scattering in proportion to the density of states, which in doped crystals missed measurements by more, nearly always falling short, and sometimes had the wrong sign.", "The highest power factor is sought among the dopings of 10¹⁷ to 10²¹ per cm³ that give the coefficient the carriers' own sign, and leave the Fermi level within 0.5 eV of the gap.", "Doping only moves the Fermi level in the static crystal's bands, which is crude at 10²¹ per cm³. Phonon drag and polarons are left out, and whether the crystal can be so doped or so heated isn't calculated.", "The remaining notes are on the crystal's structure and ground state.", "The gap in r²SCAN is typically 20 to 30% too narrow, by our tests."], "caution": "Some of these results are doubtful; see the notes after them.", "values": {"net_doping_per_cm3": [1e+18, 1e+19, 1e+20, 1e+21], "seebeck_coefficient_microvolt_per_K": {"300 K": [-408, -217, -72, null], "600 K": [-500, -304, -130, null], "900 K": [-555, -358, -174, null]}, "seebeck_coefficient_with_scattering_by_density_of_states_microvolt_per_K": {"300 K": [-356, -171, -42, null], "600 K": [-446, -251, -84, null], "900 K": [-496, -300, -119, null]}, "seebeck_coefficient_by_axis_microvolt_per_K": {"best conducting": {"300 K": [-408, -218, -73, null], "600 K": [-501, -306, -132, null], "900 K": [-558, -361, -177, null]}, "second": {"300 K": [-407, -216, -71, null], "600 K": [-499, -303, -129, null], "900 K": [-555, -358, -174, null]}, "third": {"300 K": [-408, -217, -70, null], "600 K": [-498, -302, -126, null], "900 K": [-549, -352, -165, null]}}, "conductivity_over_relaxation_time_1e18_per_ohm_m_s": {"300 K": [0.057, 0.56, 5.2, null], "600 K": [0.054, 0.53, 5.0, null], "900 K": [0.05, 0.5, 4.7, null]}, "conductivity_over_relaxation_time_by_axis_1e18_per_ohm_m_s": {"best conducting": {"300 K": [0.077, 0.77, 7.2, null], "600 K": [0.073, 0.73, 6.9, null], "900 K": [0.069, 0.69, 6.5, null]}, "second": {"300 K": [0.064, 0.63, 5.8, null], "600 K": [0.059, 0.59, 5.5, null], "900 K": [0.055, 0.55, 5.2, null]}, "third": {"300 K": [0.03, 0.3, 2.7, null], "600 K": [0.028, 0.28, 2.6, null], "900 K": [0.026, 0.25, 2.4, null]}}, "fermi_level_above_the_conduction_band_bottom_eV": {"300 K": [-0.06, 0.01, 0.14, null], "600 K": [-0.17, -0.05, 0.12, null], "900 K": [-0.31, -0.13, 0.09, null]}, "conductivity_mass_in_electron_masses": {"300 K": [0.49, 0.5, 0.54, null], "600 K": [0.53, 0.53, 0.56, null], "900 K": [0.56, 0.57, 0.6, null]}, "seebeck_mass_in_electron_masses": {"300 K": [0.51, 0.52, 0.53, null], "600 K": [0.53, 0.53, 0.54, null], "900 K": [0.54, 0.54, 0.55, null]}, "highest_power_factor_over_relaxation_time_1e10_W_per_m_K2_s": {"300 K": 3.1, "600 K": 8.5, "900 K": 15}, "doping_at_that_power_factor_per_cm3": {"300 K": 3e+19, "600 K": 9e+19, "900 K": 2e+20}, "seebeck_coefficient_at_that_power_factor_microvolt_per_K": {"300 K": -134, "600 K": -137, "900 K": -145}, "gap_of_these_bands_eV": 2.23}, "structure": {"cell": {"a": 5.424, "b": 5.443, "c": 8.218, "alpha": 70.68, "beta": 83.59, "gamma": 68.87}, "sites": [["Mg", "2i", 0.2267, 0.3235, 0.2957], ["Mg", "2i", 0.2366, 0.5549, 0.9259], ["Mg", "2i", 0.242, 0.9793, 0.0867], ["Mg", "2i", 0.2548, 0.7401, 0.5028], ["Ti", "2i", 0.2222, 0.1072, 0.7301], ["N", "2i", 0.0063, 0.9148, 0.696], ["N", "2i", 0.01, 0.309, 0.8792], ["N", "2i", 0.3404, 0.3196, 0.5267], ["N", "2i", 0.4929, 0.8088, 0.8915]], "relaxed_in": "r²SCAN", "starting_structure": "a calculated one from the Materials Project"}, "ground_state": {"method": "r²SCAN", "program": "dft", "energy_above_hull_meV_per_atom": 34, "magnetic_order": "none"}, "notes_on_the_results": {"notes": ["The bands have a gap of 2.23 eV, against a gap of 2.23 eV without spin–orbit coupling.", "Within 0.3 eV of their bottom, the conduction bands have minima at Γ (one valley).", "A null Seebeck coefficient at one doping is where the Fermi level would lie over 0.5 eV beyond the gap, which wasn't calculated."], "on_the_method": {"known_error": "In our only tests with gaps over 1 eV in r²SCAN, on three oxides and TiCoSb, whose gaps reach 2.2 eV, it fell short of all 14 measured coefficients, typically by a third."}}, "run_times": {"this_property": ["r²SCAN+SOC single point with band energies, 3 runs (18 atoms, 60 k-points): from 28 s (bands at 99 k-points) to 56 s (bands at 224 k-points) on 16 vCPUs (AMD EPYC), summing to 1.9 min.", "BoltzTraP2, band interpolation and Boltzmann transport (18 atoms, 11 bands, 356 irreducible k-points): 8 s on 4 vCPUs (Intel Xeon).", "BoltzTraP2, band interpolation and search for valleys (18 atoms, 11 bands, 356 irreducible k-points): 5 s on 4 vCPUs (AMD EPYC).", "Together these used 31 vCPU-minutes."]}}